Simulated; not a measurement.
{"formula": "Na4Br3Cl", "space_group": "Pm-3m", "property": "band gap", "method": {"name": "HSE06, without phonons or spin–orbit coupling, but for the values that name the coupling", "program": "dft"}, "notes": ["The change that spin–orbit coupling makes to the gap is from HSE06 made self-consistent with it."], "structure": {"cell": {"a": 5.823}, "sites": [["Na", "1a", 0, 0, 0], ["Na", "3c", 0, 0.5, 0.5], ["Br", "3d", 0.5, 0, 0], ["Cl", "1b", 0.5, 0.5, 0.5]], "relaxed_in": "r²SCAN+rVV10", "starting_structure": "a calculated one from the Alexandria database"}, "values": {"band_gap_eV": 5.73, "gap_type": "direct", "valence_top_at": "Γ", "conduction_bottom_at": "Γ", "least_direct_gap_eV": 5.73, "band_gap_with_spin_orbit_eV": 5.56, "least_direct_gap_with_spin_orbit_eV": 5.56}, "ground_state": {"method": "r²SCAN+rVV10", "program": "dft", "energy_above_hull_meV_per_atom": 9, "band_gap_eV": 5.19, "magnetic_order": "none"}, "notes_on_the_results": {"on_the_method": {"known_error": "In our tests on ten ionic halides to which it gave 4 to 6 eV, HSE06 was 1.1 to 2.6 eV narrower than the measured band gap."}}, "run_times": {"this_property": ["HSE06 single point (8 atoms, 32 k-points): 5 s on 16 vCPUs (Intel Xeon).", "r²SCAN+SOC single point with band energies (8 atoms, 32 k-points, with a search for the band edges over many further k-points): 6 s on 16 vCPUs (Intel Xeon).", "HSE06+SOC single point (8 atoms, 32 k-points): 19 s on 16 vCPUs (Intel Xeon).", "r²SCAN single point, 2 runs (8 atoms): 7 s (54 k-points) and 10 s (256 k-points) on 4 vCPUs (Intel Xeon).", "r²SCAN single point with band energies, 2 runs (8 atoms, 54 k-points): 8 s (bands at 2 k-points) and 9 s (bands at 19 k-points) on 4 vCPUs (Intel Xeon).", "Together these used 10 vCPU-minutes."]}}